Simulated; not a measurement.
{"formula": "KLiInF5", "space_group": "C2/c", "property": "band gap", "method": {"name": "HSE06, without phonons or spin–orbit coupling, but for the values that name the coupling", "program": "dft"}, "notes": ["Coordinates of k are in the reciprocal axes of the conventional cell."], "structure": {"cell": {"a": 7.118, "b": 9.656, "c": 7.87, "beta": 113.64}, "sites": [["K", "4e", 0, 0.34, 0.25], ["Li", "4e", 0, 0.6888, 0.25], ["In", "4a", 0, 0, 0], ["F", "4e", 0, 0.073, 0.25], ["F", "8f", 0.096, 0.196, 0.6084], ["F", "8f", 0.1991, 0.4343, 0.9104]], "relaxed_in": "r²SCAN", "starting_structure": "a calculated one from the Alexandria database"}, "values": {"band_gap_eV": 7.44, "gap_type": "indirect, but nearly direct", "valence_top_at": "zone-boundary point k = (0.5, 0.5, 0)", "conduction_bottom_at": "Γ", "least_direct_gap_eV": 7.45, "least_direct_gap_at": "Γ", "band_gap_with_spin_orbit_eV": 7.44}, "ground_state": {"method": "r²SCAN", "program": "dft", "energy_above_hull_meV_per_atom": 13, "band_gap_eV": 6.08, "magnetic_order": "none"}, "notes_on_the_results": {"notes": ["Spin–orbit coupling doesn't change the gap in r²SCAN on this structure, and so is taken not to change HSE06's."], "on_the_method": {"known_error": "In our tests on 19 halides to which it gave over 6 eV, HSE06 was 2 eV narrower than the measured gap on average."}}, "run_times": {"this_property": ["HSE06 single point with band energies (16 atoms, 24 k-points, bands at 4 k-points): 16 s on 16 vCPUs (Intel Xeon).", "r²SCAN+SOC single point with band energies (16 atoms, 45 k-points, with a search for the band edges over many further k-points): 17 s on 16 vCPUs (AMD EPYC).", "Together these used 8.8 vCPU-minutes.", "Of these, the runs added for a study of the band edges with spin–orbit coupling (methods run: r²SCAN+SOC) used 4.5 vCPU-minutes.", "A calculation may also rest on runs that weren't added for it."]}}